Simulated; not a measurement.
{"formula": "Sr2CuAu3Sb4", "space_group": "P-4m2", "property": "plasma frequency and Fermi velocity", "method": {"name": "r²SCAN+rVV10", "program": "The DFT code and BoltzTraP2 26.3.1", "known_error": "In our tests on 28 metals, its plasma frequencies missed the measured ones by 13% in the median and were mostly too high, most of all in the magnets Fe and FeSn, at 1.7 and 2.6 times the measured."}, "notes": ["BoltzTraP2 interpolated the bands from 216 irreducible k-points. The sums over the Fermi surface are at 300 K, without spin–orbit coupling. The plasma frequency is Drude's, unscreened. All electrons are taken to have one mean free path λ, which isn't calculated. Correlations that make electrons heavier are left out."], "structure": {"cell": {"a": 4.637, "c": 11.489}, "sites": [["Sr", "2g", 0, 0.5, 0.2354], ["Cu", "1a", 0, 0, 0], ["Au", "1b", 0.5, 0.5, 0], ["Au", "2g", 0, 0.5, 0.6448], ["Sb", "1c", 0.5, 0.5, 0.5], ["Sb", "1d", 0, 0, 0.5], ["Sb", "2g", 0, 0.5, 0.8747]], "relaxed_in": "r²SCAN+rVV10", "starting_structure": "a calculated one from the Alexandria database"}, "values": {"plasma_frequency_eV": 4.35, "rms_fermi_velocity_1e5_m_per_s": 8.04, "resistivity_times_mean_free_path_1e-16_ohm_m2": 22.4, "lowest_plasma_frequency_eV": 2.18, "highest_plasma_frequency_eV": 5.1, "resistivity_times_mean_free_path_along_best_axis_1e-16_ohm_m2": 16.5, "resistivity_times_mean_free_path_along_worst_axis_1e-16_ohm_m2": 77.7}, "ground_state": {"method": "r²SCAN+rVV10", "program": "dft", "energy_above_hull_meV_per_atom": 78, "magnetic_order": "none"}, "notes_on_the_results": {"notes": ["The plasma frequency is 5.10 eV in the ab plane and 2.18 along c, with a root mean square of 4.35. On their own k-mesh, these sums have 0.28 states per eV and atom at the Fermi level.", "The resistivity times λ is 16.5 × 10⁻¹⁶ Ω m² in the ab plane and 77.7 along c, with a harmonic mean of 22.4."]}, "run_times": {"this_property": ["r²SCAN+rVV10 single point with band energies, 5 runs (10 atoms, 196 k-points): from 10 s (bands at 40 k-points) to 60 s (bands at 320 k-points) on 16 vCPUs, summing to 2.8 min.", "BoltzTraP2, band interpolation and Boltzmann transport, 3 runs (10 atoms, 6 bands): from 4 s (216 irreducible k-points) to 7 s (92 irreducible k-points) on 4 vCPUs (AMD EPYC), summing to 16 s.", "Together these used 45 vCPU-minutes."]}}